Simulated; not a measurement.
{"formula": "TiPt", "space_group": "Pmma", "property": "relaxed structure and ground state", "method": {"name": "HSEsol", "program": "dft", "in_general": "The crystal is relaxed with density functional theory in a plane-wave PAW code, using HSEsol, a hybrid of PBEsol with a quarter of exact exchange at short range, with spin. DFT starts from a learned potential's guess (PET-MAD or PET-OMat) where that lies near the starting structure, and from the starting structure too where the guess goes far. A few collinear magnetic orders are tried wherever a moment survives, and the relaxation keeps the starting symmetry unless such an order lowers it. All this is at 0 K, for perfectly ordered crystals, without zero-point energy, spin–orbit coupling, a Hubbard U or long-range dispersion forces. Here r²SCAN relaxes each crystal first and searches its magnetic orders. HSEsol then relaxes it again on a coarser k-mesh, and its energy is corrected to the usual mesh by the change that r²SCAN shows between the two. In HSE06, where we tested it, that leaves an error of about 2 meV per atom in an insulator, and up to 20 in a metal. Where both functionals give a crystal no moments and a gap of over 0.15 eV, and r²SCAN shows that the coarser mesh displaces its structure, that is corrected in the same way.", "caveats": ["In a magnetic alloy or element, HSEsol has several states of the d orbitals, and one of lower symmetry may lie below this one. In our tests in HSE06 one did in four of eight such metals, by 0.04 to 0.21 eV per atom. Opposed spins can themselves lower the symmetry and reach such a state, so the difference between the two orders may be off by as much.", "HSEsol keeps HSE06's screening length, which HSE06's authors chose partly by its agreement with 13 solids' measured band gaps."]}, "notes": ["In a magnetic alloy or element, HSEsol has several states of the d orbitals, and one of lower symmetry may lie below this one. In our tests in HSE06 one did in four of eight such metals, by 0.04 to 0.21 eV per atom. Opposed spins can themselves lower the symmetry and reach such a state, so the difference between the two orders may be off by as much.", "HSEsol began from r²SCAN's result, and ran on a coarser k-mesh. Its energy is corrected to the usual mesh by the change that r²SCAN shows between the two, which in a metal leaves it uncertain by 5 to 20 meV per atom."], "values": {"volume_Å3_per_atom": 15.01, "density_g_per_cm3": 13.44, "formation_energy_eV_per_atom": -1.054, "band_gap_eV": 0.0, "magnetic_order": "antiferromagnetic", "net_spin_moment_μB_per_formula_unit": 0.0, "largest_atomic_spin_moment_μB": 0.4}, "structure": {"cell": {"a": 4.553, "b": 2.736, "c": 4.82}, "sites": [["Ti", "2e", 0.25, 0, 0.1989], ["Pt", "2f", 0.25, 0.5, 0.6848]], "relaxed_in": "HSEsol", "starting_structure": "a calculated one from the Materials Project", "before_relaxation": {"space_group": "Pmma", "cell": {"a": 4.6, "b": 2.768, "c": 4.85}, "sites": [["Ti", "2e", 0.25, 0, 0.1988], ["Pt", "2f", 0.25, 0.5, 0.6878]]}}, "notes_on_the_results": {"notes": ["Relaxed TiPt: space group Pmma, 4 atoms in the primitive cell, 15.01 Å³ per atom, 13.44 g/cm³", "Neighbours: Ti has 8 Pt (6 at 2.71 and 2 at 2.83 Å) and 4 Ti (2 at 2.74 and 2 at 2.98 Å) [anticuboctahedron]. Pt has 8 Ti (6 at 2.71 and 2 at 2.83 Å) and 4 Pt (2 at 2.74 and 2 at 2.89 Å) [anticuboctahedron].", "Formation energy: −1.054 eV per atom, from ω-Ti (space group P6/mmm, ferrimagnetic in the lowest state that our search found in HSEsol, unlike the real metal; HSEsol puts this form 27 meV per atom lower than hcp Ti) and fcc Pt (space group Fm-3m, ferromagnetic in the lowest state that our search found in HSEsol, unlike the real metal).", "Magnetism: undecided, since HSEsol can't rank its best parallel and opposed orders. The results here are for the one that is antiferromagnetic, with no net moment. Spins are parallel out to 2.98 Å, and opposed in all of the Ti–Ti pairs at 3.69 Å and in none at 4.04 Å. The spins form (001) layers 1.9 to 2.9 Å apart, two up and two down. The moments within atomic spheres, whose radii are about 0.4 of each atom's shortest bond and so grow with it, are Ti ±0.40 μB. r²SCAN searched the magnetic orders from 13 collinear starts, and its best with opposed spins was then relaxed in HSEsol, as were parallel spins. In HSEsol it lies 2.5 meV per Ti below them, give or take 40 on these k-meshes, which is too little to rank them. The order that can't be ranked against this one has a net moment. In r²SCAN itself, the best order with opposed spins lies 3.2 meV per Ti below parallel spins.", "r²SCAN had relaxed the crystal to 15.46 Å³ per atom.", "Band gap (HSEsol): none, so it is a metal."]}, "run_times": {"this_calculation": ["r²SCAN single point, 17 runs: from 5 s (4 atoms, 540 k-points, spin-polarised, light settings) to 57 s (8 atoms, 1,700 k-points, spin-polarised) on 4 vCPUs, summing to 4.5 min.", "r²SCAN single point, 9 runs (spin-polarised): from 7 s (8 atoms, 256 k-points, light settings) to 28 s (8 atoms, 792 k-points) on 16 vCPUs, summing to 2.4 min.", "r²SCAN relaxation, 5 runs (spin-polarised): from 7 s (8 atoms, 324 k-points, 5 steps) to 38 s (4 atoms, 3,400 k-points, 6 steps) on 16 vCPUs, summing to 92 s.", "HSEsol single point, 3 runs (spin-polarised): from 2.6 min to 6.9 min (both of those: 8 atoms, 216 k-points) on 16 vCPUs (AMD EPYC), summing to 14 min.", "HSEsol relaxation, 2 runs (spin-polarised, 7 steps): 15 min (4 atoms, 432 k-points) and 18 min (8 atoms, 216 k-points) on 16 vCPUs (AMD EPYC).", "Together these used 14 vCPU-hours."]}}